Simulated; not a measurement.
{"subject": "A step of wet etching: the Si–H bond of Si(OSiH₃)(SiH₃)₂–H, attacked in water by H₂O₂ with HF, as an oxidant, with 3 further water molecules", "context": "The cluster is a free molecule that stands for one site of silicon's native oxide, with no lattice to hold it. The etchant is met in mixtures of HF and H₂O₂. Clusters and etchants are crossed systematically, so this needn't be a workable etch, and one step's rate isn't a film's etch rate.", "cluster_smiles": "[SiH3]O[Si:1]([SiH3])([SiH3])[H:2]", "etchant_smiles": "[OH:3][OH:4].F", "numbered_atoms": "1 is the centre, 2 leaves it, and 3 or an atom like it attacks, and parts from 4. Protons on N, O, S and halogens are free to move, so the names are of the starting forms.", "total_charge": 0, "method": {"search": "A learned potential (OrbMol-v2), with a correction for the solvent that we fitted to DFT, searched at random for the complexes, intermediates and saddles, with protons passing directly or by way of the other molecules. It kept only paths on which the named etchant breaks the named bond, though a water may bind the centre too, and which leave the cluster's other bonds whole. So an attack by another of the molecules, on another bond or on a capping group may be faster. Most of that search ran on a quicker network that we taught to copy the potential, which then refined the lowest. All structures are closed shells, so no path by way of radicals, or of the solid's own electrons and holes, was searched.", "structures_and_vibrations": "B3LYP-D4 in PySCF, in a C-PCM continuum of water with SMD's radii (but at least 2 Å for metals), then converged the lowest candidates, followed each saddle downhill to both its ends by relaxations in short steps, and gave the vibrations, by differences of its forces. Its basis is def2-SVP on H to F, and def2-TZVP on heavier atoms without the main groups' f functions, with diffuse functions on N, chalcogens and halogens. Every structure, vibration and energy here is from DFT or beyond. ", "energies": "Final energies are single points by PySCF, in the def2-TZVPD basis with density fitting, in SMD's continuum of water at 25 °C, with SMD18's radii for Br and I and at least 2 Å for each metal. Elements past Kr have def2's scalar-relativistic core potentials, and there is no other relativity, no spin–orbit coupling and no counterpoise correction. The second continuum is C-PCM, with 1.2 times the van der Waals radii (1.32 Å for H, and at least 2.4 Å for metals) and no surface tensions. The values in a vacuum are on the same structures. There most ions with two or more negative charges don't bind their last electrons, which only the basis holds in. CCSD(T) is a composite estimate of its basis limit in a vacuum, with ωB97M-V's solvation energy added: Hartree–Fock in quadruple zeta, MP2's correlation extrapolated from triple and quadruple zeta (both by PySCF), and Psi4's DLPNO-CCSD(T) less its local MP2 in triple zeta, with its normal cut-offs, but for a tight one on pairs and looser ones on triples. The bases are jun-cc-pV(n+d)Z for H, B to F and Al to Cl, cc-pwCVnZ for the d block, and aug-cc-pwCVnZ less its highest diffuse shell for the heavier p block, with core potentials from Cu on. The d block's outer cores and the heavier p block's d shells are correlated, and other cores are frozen. On 14 small reactions of ours, the local approximation was 0.014 eV (0.6% of their mean size) from canonical CCSD(T) on average, and at most 0.04 eV (3%), and bound every complex a little too weakly.", "charges_and_bond_orders": "Charges, Wiberg's bond orders (both in intrinsic atomic orbitals) and frontier levels are ωB97M-V's in SMD. Atoms are numbered by their lines in that point's own structure, and angles are in degrees.", "free_energies": "A free energy adds to each method's energy the zero-point and thermal terms of a rigid rotor and harmonic oscillator, with Grimme's free-rotor entropy for soft modes, at 1 mol/L. Each state is the lowest arrangement that was found for it, with no symmetry number or entropy of conformers, so values are for one bond. Changes of conformer and of hydrogen bonds, the moves of protons away from an intermediate's centre or within the reactants' and products' complexes, and a metal's uptake of water are all taken to be fast.", "barriers_and_rates": "The barrier is the largest rise in free energy along the path, from the separate reactants, their complex, or any intermediate that is reached before that rise's top. B3LYP-D4, with estimated thermal terms, judges which minima off the path are so reached. But where such a minimum seemed deep enough to raise the barrier, and its way in lay within about 30 kJ/mol of that top, ωB97M-V at 25 °C settles it for all methods. Every method's barrier is along the path that is lowest by ωB97M-V, which needn't be its own lowest. Rates are Eyring's, with no tunnelling or recrossing. The continuum is that of pure water at 25 °C at every temperature, which is a rough stand-in for a hot or concentrated bath, and its own entropy is counted in the energy. Bringing molecules together costs a gas's entropy here, so a barrier from the separate reactants probably grows too fast with temperature, by roughly 15 kJ/mol in 100 K, and these rates give no reliable activation energy."}, "known_errors": "These calculations missed their check against measurements, in every method. On 31 measured rates of molecules in water, ωB97M-V's barriers are 13 kJ/mol (17%) off on average, which is over a hundredfold in rate. It orders 49 of 53 clearly different pairs of molecules' rates rightly, but its differences are about as far off as the measured ones are large. Against 19 etch rates of Si, Ge and their compounds, each taken as one site's barrier, it's 27 kJ/mol (30%) off, and orders only 16 of 21 clear pairs rightly, so it doesn't predict selectivities. Its 22 activation energies are 30 kJ/mol (51%) too low on average. No molecule tested an oxidation, fluoride's attack on Si, or any bond of Si or Ge but Si–O, and nothing tested HfO₂, ZrO₂, a low-k film or any III–V compound but AlN. For Si–Si and Si–H bonds, ωB97M-V's barriers are 4 kJ/mol (5%) off on average against five etch rates of silicon, in baths with no oxidant. In our oxidations by peroxides, ωB97M-V is on average 14 kJ/mol (about 12% of the barrier) above CCSD(T) at 100 highest saddles whose O–O is over 1.7 Å, by up to 49, but on average level with it at 292 shorter ones. So a barrier with a long O–O is probably too high, and its choice between two mechanisms with unlike O–O lengths is unreliable. The products' complex is the lowest oxidised form that was found, which may lie further steps beyond the last saddle. In our own tests, three new searches in place of the one, with an earlier and less thorough way of following them up, moved 102 barriers by 4 kJ/mol (6%) on average, 13 of them by over 10, and by at most 26. Converging and vibrating the structures again in a triple-zeta basis on every atom moved 21 smaller cases' barriers by 1.2 kJ/mol (1.4%) on average, and by at most 4. The forces leave out the grid's response. Adding it, on a finer grid, moved 34 structures' free energies by 0.3 kJ/mol on average (0.4% of a typical barrier), and by at most 3.", "separate_reactants": {"about": "The zero of every level is the cluster alone at 1 mol/L, and the etchant together with its waters at 1 mol/L, each in the continuum. That leaves out the coming together of HF and H₂O₂ from a dilute bath, whose free energy is +10 kJ/mol by ωB97M-V at 1 mol/L, from three waters round each.", "cluster": {"centre": "Si3", "centre's_charge": 0.69, "centre's_neighbours": [{"atoms": "Si3–H9", "group": "H, which leaves", "length_ang": 1.487, "bond_order": 0.92, "charge": -0.14}, {"atoms": "Si3–O2", "group": "O(Si)", "length_ang": 1.66, "bond_order": 0.72, "charge": -1.01, "hydrogen_bonds_accepted": 0, "angle_from_the_leaving_atom": 107}, {"atoms": "Si3–Si4", "group": "SiH₃", "length_ang": 2.354, "bond_order": 0.96, "charge": 0.35, "angle_from_the_leaving_atom": 109}, {"atoms": "Si3–Si5", "group": "SiH₃", "length_ang": 2.353, "bond_order": 0.96, "charge": 0.36, "angle_from_the_leaving_atom": 110}], "highest_filled_eV": -9.36, "lowest_empty_eV": 0.817}, "etchant_with_its_waters": {"molecules": "H₂O₂ + HF + 3 H₂O", "highest_filled_eV": -10.851}}, "mechanism": "oxidation in several steps", "lowest_path_found": [{"point": "the reactants' complex", "molecules": "Si₄H₁₀O + H₂O₂ + HF + 3 H₂O", "free_energy_at_25_C_kJ_per_mol": {"ωB97M-V": 27.8, "PBE0-D3(BJ)": 28.5, "r²SCAN-D4": 28.8, "LC-ωPBE-D3(BJ)": 25.9, "ωB97M-V in C-PCM": 31.1}, "energy_without_thermal_terms_by_ωB97M-V_kJ_per_mol": -22.4, "centre": "Si3", "centre's_charge": 0.65, "centre's_neighbours": [{"atoms": "Si3–H6", "group": "H, which leaves", "length_ang": 1.484, "bond_order": 0.91, "charge": -0.14}, {"atoms": "Si3–O2", "group": "O(Si)", "length_ang": 1.675, "bond_order": 0.7, "charge": -0.99, "hydrogen_bonds_accepted": 1, "angle_from_the_leaving_atom": 109}, {"atoms": "Si3–Si4", "group": "SiH₃", "length_ang": 2.35, "bond_order": 0.97, "charge": 0.38, "angle_from_the_leaving_atom": 109}, {"atoms": "Si3–Si5", "group": "SiH₃", "length_ang": 2.353, "bond_order": 0.97, "charge": 0.36, "angle_from_the_leaving_atom": 109}]}, {"point": "saddle 1", "what": "Between the two ends of its descents, Si3–O7 forms, H24 moves from F9 to O10, H26 moves from O12 to O11 and H29 moves from O7 to O12.", "unstable_mode_per_cm": "139i", "that_mode_mostly_changes": ["F9–H24", "O10–H24", "O12–H26"], "free_energy_at_25_C_kJ_per_mol": {"ωB97M-V": 78.7, "PBE0-D3(BJ)": 72.8, "r²SCAN-D4": 64.2, "LC-ωPBE-D3(BJ)": 74.2, "ωB97M-V in C-PCM": 91.1}, "energy_without_thermal_terms_by_ωB97M-V_kJ_per_mol": 26.1, "centre": "Si3", "centre's_charge": 0.68, "centre's_neighbours": [{"atoms": "Si3–H6", "group": "H, which leaves", "length_ang": 1.489, "bond_order": 0.9, "charge": -0.17}, {"atoms": "Si3–O2", "group": "O(Si)", "length_ang": 1.87, "bond_order": 0.43, "charge": -1.0, "hydrogen_bonds_accepted": 1, "angle_from_the_leaving_atom": 89}, {"atoms": "Si3–Si4", "group": "SiH₃", "length_ang": 2.357, "bond_order": 0.95, "charge": 0.35, "angle_from_the_leaving_atom": 116}, {"atoms": "Si3–Si5", "group": "SiH₃", "length_ang": 2.36, "bond_order": 0.93, "charge": 0.33, "angle_from_the_leaving_atom": 122}, {"atoms": "Si3–O7", "group": "O(O)", "length_ang": 1.89, "bond_order": 0.44, "charge": -0.53, "hydrogen_bonds_accepted": 1, "angle_from_the_leaving_atom": 89}], "other_changing_bonds": [{"atoms": "F9–H24", "length_ang": 1.184, "bond_order": 0.37}, {"atoms": "O10–H24", "length_ang": 1.166, "bond_order": 0.46}, {"atoms": "O11–H26", "length_ang": 1.097, "bond_order": 0.54}, {"atoms": "O12–H26", "length_ang": 1.357, "bond_order": 0.3}]}, {"point": "intermediate 1", "what": "an adduct", "molecules": "Si₄H₁₁O₃⁻ + HF + H₃O⁺ + 2 H₂O", "free_energy_at_25_C_kJ_per_mol": {"ωB97M-V": 76.9, "PBE0-D3(BJ)": 74.9, "r²SCAN-D4": 69.1, "LC-ωPBE-D3(BJ)": 74.0, "ωB97M-V in C-PCM": 86.5}, "energy_without_thermal_terms_by_ωB97M-V_kJ_per_mol": 20.4, "centre": "Si3", "centre's_charge": 0.67, "centre's_neighbours": [{"atoms": "Si3–H6", "group": "H, which leaves", "length_ang": 1.481, "bond_order": 0.91, "charge": -0.15}, {"atoms": "Si3–O2", "group": "O(Si)", "length_ang": 1.803, "bond_order": 0.5, "charge": -1.02, "hydrogen_bonds_accepted": 1, "angle_from_the_leaving_atom": 92}, {"atoms": "Si3–Si4", "group": "SiH₃", "length_ang": 2.358, "bond_order": 0.94, "charge": 0.35, "angle_from_the_leaving_atom": 120}, {"atoms": "Si3–Si5", "group": "SiH₃", "length_ang": 2.354, "bond_order": 0.95, "charge": 0.32, "angle_from_the_leaving_atom": 119}, {"atoms": "Si3–O7", "group": "O(O)", "length_ang": 2.019, "bond_order": 0.35, "charge": -0.49, "hydrogen_bonds_accepted": 1, "angle_from_the_leaving_atom": 85}]}, {"point": "saddle 2", "what": "Between the two ends of its descents, H6–O8 forms, Si3–H6 breaks, O7–O8 breaks and H23 moves from O10 to O7.", "unstable_mode_per_cm": "693i", "that_mode_mostly_changes": ["H6–O8", "O7–H23", "O7–O8"], "free_energy_at_25_C_kJ_per_mol": {"ωB97M-V": 115.1, "PBE0-D3(BJ)": 89.5, "r²SCAN-D4": 56.9, "LC-ωPBE-D3(BJ)": 127.8, "ωB97M-V in C-PCM": 122.5}, "energy_without_thermal_terms_by_ωB97M-V_kJ_per_mol": 71.4, "centre": "Si3", "centre's_charge": 0.84, "centre's_neighbours": [{"atoms": "Si3–H6", "group": "H, which leaves", "length_ang": 1.611, "bond_order": 0.56, "charge": -0.16}, {"atoms": "Si3–O2", "group": "O(Si)", "length_ang": 1.734, "bond_order": 0.54, "charge": -1.02, "hydrogen_bonds_accepted": 1, "angle_from_the_leaving_atom": 157}, {"atoms": "Si3–Si4", "group": "SiH₃", "length_ang": 2.354, "bond_order": 0.92, "charge": 0.3, "angle_from_the_leaving_atom": 91}, {"atoms": "Si3–Si5", "group": "SiH₃", "length_ang": 2.353, "bond_order": 0.92, "charge": 0.32, "angle_from_the_leaving_atom": 91}, {"atoms": "Si3–O8", "group": "O(O)", "length_ang": 1.733, "bond_order": 0.61, "charge": -0.53, "hydrogen_bonds_accepted": 1, "angle_from_the_leaving_atom": 64}], "other_changing_bonds": [{"atoms": "H6–O8", "length_ang": 1.767, "bond_order": 0.19}, {"atoms": "O7–O8", "length_ang": 1.675, "bond_order": 0.73}, {"atoms": "O7–H23", "length_ang": 1.359, "bond_order": 0.29}, {"atoms": "O10–H23", "length_ang": 1.098, "bond_order": 0.54}]}, {"point": "the products' complex", "molecules": "Si₄H₁₀O₂ + HF + 4 H₂O", "free_energy_at_25_C_kJ_per_mol": {"ωB97M-V": -417.9, "PBE0-D3(BJ)": -417.7, "r²SCAN-D4": -419.5, "LC-ωPBE-D3(BJ)": -422.8, "ωB97M-V in C-PCM": -415.6}, "energy_without_thermal_terms_by_ωB97M-V_kJ_per_mol": -476.0, "centre": "Si3", "centre's_charge": 1.03, "centre's_neighbours": [{"atoms": "Si3–H6", "group": "H(O), which leaves", "length_ang": 2.32, "bond_order": 0, "charge": 0.39}, {"atoms": "Si3–O2", "group": "O(Si)", "length_ang": 1.67, "bond_order": 0.69, "charge": -1.0, "hydrogen_bonds_accepted": 1}, {"atoms": "Si3–Si4", "group": "SiH₃", "length_ang": 2.353, "bond_order": 0.94, "charge": 0.34}, {"atoms": "Si3–Si5", "group": "SiH₃", "length_ang": 2.355, "bond_order": 0.94, "charge": 0.34}, {"atoms": "Si3–O8", "group": "OH", "length_ang": 1.653, "bond_order": 0.78, "charge": -0.89, "hydrogen_bonds_accepted": 1}]}], "barrier": {"at_25_C_kJ_per_mol": {"ωB97M-V": 115.1, "PBE0-D3(BJ)": 89.5, "r²SCAN-D4": 69.1, "LC-ωPBE-D3(BJ)": 127.8, "ωB97M-V in C-PCM": 122.5}, "range_over_the_methods_kJ_per_mol": 58.7, "that_range_as_percent_of_ωB97M-V's_barrier": 51, "by_ωB97M-V_it_runs": "from the separate reactants to saddle 2", "its_parts_by_ωB97M-V_kJ_per_mol": {"energy_in_a_vacuum": 66.9, "the_continuum": 4.5, "zero_point_energy": -9.0, "thermal_enthalpy": -0.4, "minus_T_times_entropy": 53.1}, "the_same_rise_by_the_structures'_B3LYP-D4_kJ_per_mol": 100.0}, "rates": [{"celsius": 25, "barrier_by_ωB97M-V_kJ_per_mol": 115.1, "log10_of_the_rate_per_second_with_1_mol_per_L_of_etchant_with_its_parts_together": {"ωB97M-V": -7.4, "PBE0-D3(BJ)": -2.9, "r²SCAN-D4": 0.7, "LC-ωPBE-D3(BJ)": -9.6, "ωB97M-V in C-PCM": -8.7}}, {"celsius": 80, "barrier_by_ωB97M-V_kJ_per_mol": 125.4, "log10_of_the_rate_per_second_with_1_mol_per_L_of_etchant_with_its_parts_together": {"ωB97M-V": -5.7, "PBE0-D3(BJ)": -1.9, "r²SCAN-D4": 1.1, "LC-ωPBE-D3(BJ)": -7.6, "ωB97M-V in C-PCM": -6.8}}], "net_reaction": {"about": "That bond's reaction with the neutral reagent, between separate molecules in the continuum with no explicit water, each at 1 mol/L but for water, which is pure. The path's own products may differ from these, as by taking up water. Against eight measured equilibria, ωB97M-V's net reactions are 28 kJ/mol (109%) too favourable for the four in which HF replaces a borate's OH, and 6 (47%) off on average for the rest.", "smiles": "OO + [SiH3]O[SiH]([SiH3])[SiH3] >> O + O[Si]([SiH3])([SiH3])O[SiH3]", "free_energy_at_25_C_kJ_per_mol": {"ωB97M-V": -431.1, "PBE0-D3(BJ)": -423.4, "r²SCAN-D4": -426.7, "LC-ωPBE-D3(BJ)": -431.0, "CCSD(T)": -441.8, "ωB97M-V in C-PCM": -428.7}, "energy_without_thermal_terms_by_ωB97M-V_kJ_per_mol": -448.7}, "other_saddles_or_held_points": {"about": "These are the structures' own B3LYP-D4 energies, with no thermal terms, above the reactants' complex. None is on the paths above.", "list": [{"between": ["the reactants' complex", "an adduct"], "is_a_saddle": true, "energy_kJ_per_mol": 33.5, "changing_bonds_ang": ["Si–F 2.65", "O–H 1.20", "O–H 1.28", "F–H 1.15", "O–H 1.15"]}, {"between": ["the reactants' complex", "the products' complex"], "is_a_saddle": true, "energy_kJ_per_mol": 98.3, "changing_bonds_ang": ["Si–H 1.62", "Si–O 2.84", "H–O 1.32", "O–O 1.81", "F–H 1.11", "O–H 1.25"]}, {"between": ["the products' complex", "an adduct"], "is_a_saddle": true, "energy_kJ_per_mol": 103.9, "changing_bonds_ang": ["Si–H 1.61", "H–O 1.74", "O–O 1.63", "O–H 1.44", "O–H 1.06"]}]}, "starts_in_the_search": 7953, "series": ["Si–H, with SiH₃ or OSiH₃ on the centre, in which what changes is the number of OSiH₃ groups on the centre", "Si(OSiH₃)(SiH₃)₂–H with each etchant"], "structures_ang": {"the separate cluster": ["Si -1.988 0.115 1.607", "O -0.361 0.259 1.408", "Si 0.910 0.146 0.347", "Si 0.977 -1.999 -0.621", "Si 0.717 1.803 -1.314", "H -2.421 -1.257 1.243", "H -2.692 1.095 0.742", "H -2.300 0.384 3.029", "H 2.152 0.371 1.133", "H 2.162 -2.101 -1.514", "H 1.068 -3.056 0.421", "H -0.248 -2.240 -1.430", "H 0.690 3.165 -0.717", "H -0.537 1.604 -2.089", "H 1.871 1.711 -2.247"], "the reactants' complex": ["Si 1.994 -1.956 0.142", "O 0.571 -1.216 -0.285", "Si 0.054 -0.034 -1.352", "Si -1.916 -0.840 -2.347", "Si 1.693 0.450 -2.970", "H -0.250 1.198 -0.581", "O -3.118 1.247 0.581", "O -3.499 0.287 1.588", "F -1.410 2.766 2.013", "O 0.181 1.105 2.607", "O -1.195 -1.146 1.894", "O 2.298 1.204 0.920", "H 3.100 -1.429 -0.689", "H 2.256 -1.726 1.579", "H 1.839 -3.410 -0.101", "H -1.596 -1.911 -3.330", "H -2.618 0.260 -3.061", "H -2.826 -1.408 -1.318", "H 1.083 1.361 -3.976", "H 2.888 1.116 -2.389", "H 2.127 -0.794 -3.659", "H 0.965 1.137 1.995", "H -2.702 -0.300 1.648", "H -0.672 -1.373 1.096", "H -0.679 2.037 2.275", "H 3.159 1.190 1.367", "H -0.268 0.240 2.433", "H -1.221 -1.949 2.437", "H 2.305 2.023 0.400", "H -2.544 1.875 1.083"], "saddle 1": ["Si 1.877 1.214 2.567", "O 1.318 0.436 1.232", "Si 0.291 0.853 -0.274", "Si 1.096 3.054 -0.518", "Si -1.645 0.390 0.995", "H 1.019 -0.206 -1.025", "O -0.862 1.064 -1.756", "O -0.111 1.416 -2.952", "F 0.707 -3.212 -0.543", "O 1.658 -2.114 1.303", "O -1.708 -2.979 -1.029", "O -2.165 -1.072 -2.505", "H 2.187 0.192 3.601", "H 3.120 1.974 2.270", "H 0.873 2.159 3.118", "H 1.386 3.682 0.803", "H 0.124 3.941 -1.213", "H 2.376 3.103 -1.281", "H -1.644 1.229 2.226", "H -1.618 -1.030 1.449", "H -2.951 0.607 0.314", "H 1.228 -2.430 2.115", "H 0.355 0.588 -3.175", "H 1.170 -2.646 0.388", "H 1.519 -1.097 1.269", "H -1.912 -2.109 -1.666", "H -0.702 -3.049 -0.816", "H -2.177 -2.860 -0.185", "H -1.696 -0.228 -2.203", "H -3.114 -0.870 -2.509"], "intermediate 1": ["Si 1.624 -0.032 2.767", "O 1.214 0.466 1.256", "Si 0.723 -0.374 -0.262", "Si 2.683 -1.666 -0.489", "Si -1.219 -1.396 0.590", "H 0.599 0.905 -0.998", "O 0.304 -1.224 -2.045", "O -0.703 -0.506 -2.802", "F -0.342 -3.520 -2.399", "O 0.080 2.883 1.099", "O -2.276 2.408 0.459", "O -2.450 1.429 -1.853", "H 3.091 0.061 2.980", "H 0.946 0.838 3.762", "H 1.202 -1.440 2.989", "H 2.466 -2.988 -1.136", "H 3.691 -0.932 -1.306", "H 3.307 -1.923 0.840", "H -0.978 -2.845 0.847", "H -2.367 -1.314 -0.354", "H -1.658 -0.795 1.882", "H -0.170 -0.061 -3.485", "H 0.127 3.315 1.966", "H -0.060 -2.551 -2.231", "H -1.268 2.598 0.751", "H 0.560 2.013 1.197", "H -2.311 1.977 -0.495", "H -2.670 1.783 1.092", "H -2.370 2.137 -2.512", "H -1.775 0.754 -2.107"], "saddle 2": ["Si 2.161 1.499 -1.653", "O 0.749 1.297 -0.843", "Si 0.169 1.109 0.780", "Si 1.710 -0.416 1.696", "Si 0.433 3.305 1.583", "H -0.893 0.782 1.947", "O -1.649 0.405 -1.382", "O -1.391 0.557 0.267", "F -2.725 -3.187 0.047", "O -1.311 -1.991 -1.806", "O -3.140 -1.205 1.299", "O 1.204 -2.621 -1.564", "H 2.731 0.176 -2.023", "H 1.895 2.272 -2.890", "H 3.154 2.224 -0.821", "H 3.071 -0.343 1.089", "H 1.239 -1.822 1.522", "H 1.858 -0.179 3.160", "H 1.589 4.041 0.993", "H -0.787 4.113 1.289", "H 0.610 3.307 3.063", "H -0.801 0.830 -1.652", "H -1.458 -0.922 -1.602", "H -2.942 -2.326 0.614", "H -1.825 -2.510 -1.129", "H -0.328 -2.217 -1.689", "H -2.502 -0.524 0.953", "H -4.029 -0.854 1.128", "H 1.405 -2.931 -0.666", "H 1.805 -1.872 -1.709"], "the products' complex": ["Si 1.733 2.019 -1.270", "O 1.293 0.773 -0.263", "Si 0.604 0.532 1.239", "Si 1.757 -1.281 2.199", "Si 0.683 2.531 2.482", "H -1.281 -0.782 0.920", "O 0.978 -1.569 -1.881", "O -0.997 0.175 1.032", "F -2.919 -2.499 -1.675", "O -1.798 -2.333 0.778", "O -1.508 -0.903 -2.705", "O -1.948 1.345 -1.295", "H 1.187 1.741 -2.616", "H 1.186 3.290 -0.738", "H 3.211 2.092 -1.327", "H 3.193 -0.934 2.364", "H 1.651 -2.477 1.320", "H 1.190 -1.615 3.532", "H 2.043 3.130 2.422", "H -0.301 3.519 1.967", "H 0.358 2.228 3.901", "H 1.186 -0.826 -1.279", "H 0.943 -2.349 -1.306", "H -2.287 -1.774 -2.164", "H -1.063 -2.967 0.796", "H -2.223 -2.459 -0.103", "H -1.686 -0.037 -2.242", "H -0.581 -1.157 -2.440", "H -1.719 0.997 -0.403", "H -2.884 1.593 -1.244"]}, "run_times": ["search by a learned potential (OrbMol-v2) plus a model of solvation (30 atoms): 610 s on 32 vCPUs (AMD EPYC).", "convergence of saddles, with the descents to their ends, by B3LYP-D4 in C-PCM water, in PySCF, 6 runs (30 atoms): 231 to 1,545 s each on 16 vCPUs (AMD EPYC, Intel Xeon).", "relaxation of the lowest candidates by B3LYP-D4 in C-PCM water, in PySCF, 3 runs (30 atoms): 501 to 620 s each on 16 vCPUs (AMD EPYC, Intel Xeon).", "vibrations by B3LYP-D4 in C-PCM water, in PySCF, 5 runs (30 atoms): 584 to 1,082 s each on 32 vCPUs (AMD EPYC, Intel Xeon).", "def2-TZVPD single points in PySCF, in four functionals in SMD water, and in ωB97M-V also in C-PCM and a vacuum, 7 runs (30 atoms): 552 to 835 s each on 8 vCPUs (AMD EPYC, Intel Xeon).", "search by a learned potential (OrbMol-v2) plus a model of solvation, 3 runs (15 to 16 atoms): 137 to 381 s each on 16 vCPUs (AMD EPYC).", "relaxation of the lowest candidates by B3LYP-D4 in C-PCM water, in PySCF, 5 runs (3 to 16 atoms): 17 to 224 s each on 4 vCPUs (AMD EPYC).", "vibrations by B3LYP-D4 in C-PCM water, in PySCF, 2 runs (15 to 16 atoms): 168 to 179 s each on 16 vCPUs (Intel Xeon).", "vibrations by B3LYP-D4 in C-PCM water, in PySCF, 3 runs (3 to 15 atoms): 7 to 336 s each on 4 vCPUs (AMD EPYC).", "search by a learned potential (OrbMol-v2) plus a model of solvation, 2 runs (3 to 4 atoms): 10 to 60 s each on 4 vCPUs (AMD EPYC).", "def2-TZVPD single points in PySCF, in four functionals in SMD water, and in ωB97M-V also in C-PCM and a vacuum, 5 runs (3 to 16 atoms): 18 to 190 s each on 4 vCPUs (AMD EPYC)."]}